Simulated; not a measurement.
{"formula": "ZnInBr3", "space_group": "P1", "property": "electric field gradients and quadrupole couplings", "method": {"name": "r²SCAN+rVV10", "program": "dft", "known_error": "In our tests on 74 crystals, 83 quadrupole couplings of various elements lay typically 10% from the measured ones, and within 25% four times in five, though small ones can be far off."}, "notes": ["The gradients are for atoms at rest. Vzz is the tensor's principal value of largest size. A coupling is the size of eQVzz/h, for the isotope's tabulated quadrupole moment Q (Stone, IAEA, INDC(NDS)-0833, 2021). A site's number counts its element's sites in the structure's order.", "Spin–orbit coupling is left out, which can move the gradients at and beside In. In our tests it moved some heavy elements' by next to nothing, and Bi's in Bi₂Se₃ by over half.", "The remaining notes are on the crystal's structure and ground state.", "The gap of a halide in r²SCAN+rVV10 is typically 25 to 35% too narrow, by our tests."], "caution": "Some of these results are doubtful; see the notes after them.", "structure": {"cell": {"a": 6.625, "b": 6.337, "c": 7.549, "alpha": 78.56, "beta": 90.05, "gamma": 86.14}, "sites": [["Zn", "1a", 0, 0, 0], ["Zn", "1a", 0.496, 0.0651, 0.701], ["In", "1a", 0.054, 0.6859, 0.5737], ["In", "1a", 0.5645, 0.5337, 0.14], ["Br", "1a", 0.041, 0.6208, 0.009], ["Br", "1a", 0.304, 0.2642, 0.4526], ["Br", "1a", 0.3458, 0.1184, 0.9867], ["Br", "1a", 0.5281, 0.6921, 0.6871], ["Br", "1a", 0.84, 0.1837, 0.7139], ["Br", "1a", 0.8171, 0.0782, 0.2485]], "relaxed_in": "r²SCAN+rVV10", "starting_structure": "a calculated one from the Open Quantum Materials Database"}, "values": {"sites": {"Zn1": {"Vzz_1e21_V_per_m2": -2.98, "asymmetry": 0.81, "isotope": "67Zn", "quadrupole_coupling_size_MHz": 8.8, "highest_NQR_line_MHz": 2.4}, "Zn2": {"Vzz_1e21_V_per_m2": 2.78, "asymmetry": 0.93, "isotope": "67Zn", "quadrupole_coupling_size_MHz": 8.19, "highest_NQR_line_MHz": 2.19}, "In1": {"Vzz_1e21_V_per_m2": 2.78, "asymmetry": 0.72, "isotope": "115In", "quadrupole_coupling_size_MHz": 51.9, "highest_NQR_line_MHz": 8.27}, "In2": {"Vzz_1e21_V_per_m2": 3.98, "asymmetry": 0.55, "isotope": "115In", "quadrupole_coupling_size_MHz": 74.3, "highest_NQR_line_MHz": 12.1}, "Br1": {"Vzz_1e21_V_per_m2": 17.7, "asymmetry": 0.19, "Vzz_axis": "towards a neighbouring Zn", "isotope": "79Br", "quadrupole_coupling_size_MHz": 132, "highest_NQR_line_MHz": 66.4}, "Br2": {"Vzz_1e21_V_per_m2": 23.4, "asymmetry": 0.14, "Vzz_axis": "towards a neighbouring Zn", "isotope": "79Br", "quadrupole_coupling_size_MHz": 174, "highest_NQR_line_MHz": 87.5}, "Br3": {"Vzz_1e21_V_per_m2": -21.8, "asymmetry": 0.75, "Vzz_axis": "at 87° to its shortest bond (to Zn)", "isotope": "79Br", "quadrupole_coupling_size_MHz": 163, "highest_NQR_line_MHz": 88.5}, "Br4": {"Vzz_1e21_V_per_m2": 18.4, "asymmetry": 0.26, "Vzz_axis": "towards a neighbouring Zn", "isotope": "79Br", "quadrupole_coupling_size_MHz": 137, "highest_NQR_line_MHz": 69.5}, "Br5": {"Vzz_1e21_V_per_m2": -21.5, "asymmetry": 0.75, "Vzz_axis": "at 86° to its shortest bond (to Zn)", "isotope": "79Br", "quadrupole_coupling_size_MHz": 161, "highest_NQR_line_MHz": 87.7}, "Br6": {"Vzz_1e21_V_per_m2": 23.7, "asymmetry": 0.67, "Vzz_axis": "towards a neighbouring Zn", "isotope": "79Br", "quadrupole_coupling_size_MHz": 177, "highest_NQR_line_MHz": 94.8}}}, "ground_state": {"method": "r²SCAN+rVV10", "program": "dft", "energy_above_hull_meV_per_atom": 22, "magnetic_order": "none"}, "notes_on_the_results": {"notes": ["By Löwdin's projections, Br2's p orbital along the axis of Vzz holds 1.74 electrons, and the two across it 1.88 each on average; Br3's p orbital along the axis of Vzz holds 1.93 electrons, and the two across it 1.81 each on average; Br6's p orbital along the axis of Vzz holds 1.75 electrons, and the two across it 1.88 each on average. These counts move charge from anions to cations, so they compare only between sites with like neighbours, and to about 0.03 electron. In our tests an imbalance of under 0.2 electron followed the gradient poorly.", "Where the asymmetry is near 1, Vzz's sign and axis say little.", "The remaining notes are on the crystal's structure and ground state.", "The crystal's relaxation moved far from the starting structure."]}, "run_times": {"this_property": ["r²SCAN+rVV10 single point with electric field gradients (10 atoms, 120 k-points): 16 s on 16 vCPUs (Intel Xeon).", "r²SCAN+rVV10 single point (10 atoms, 120 k-points): 27 s on 16 vCPUs (Intel Xeon).", "Together these used 11 vCPU-minutes."]}}